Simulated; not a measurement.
{"formula": "Zr12In3Bi", "space_group": "Pmmm", "property": "orbital make-up of the electronic states", "method": {"name": "r²SCAN, with Löwdin's projections of the states", "program": "our DFT code", "known_error": "In our tests on 61 crystals, our DFT code and VASP agreed within 0.05 eV on a centre and 1 point on a share nine times in ten, but another choice of orbitals often changes a share by 10 to 60% of itself, and typically moves a centre by 0.1 eV, or by 0.3 for an early metal's d and 0.7 for a metal's p."}, "notes": ["Our DFT code projects the states on free atoms' orbitals, made orthogonal by Löwdin's method, and our own script averages over energy, so counts and shares are approximate.", "A shell's centre is the mean energy of the middle 80% of its filled states, over all its element's atoms, and its marks are the means around their 10% and 90% points. Its count includes its share of the bonds, so a formally empty shell has one too.", "Energies are from the Fermi level, and states are counted down to −17 eV. A shell may have gaps between its marks, so its centre is a mean and needn't be a level. Weight in a distant band can pull a mark far out, and the centre too.", "Densities of states are of both spins, and are converged to about 5%, except beside narrow peaks and in dips. Those at the Fermi level are averaged over about 0.1 eV, so beside a steep edge they take in its tail.", "The rest of the states lies in shells that aren't named, such as most elements' outer s, or in no orbital, as between the atoms. Most metals' empty p shells aren't projected on, so their neighbours' counts and shares take in part of that weight.", "These states are calculated without spin–orbit coupling, which would split Bi 6p and In 5p."], "caution": "The crystal's structure or ground state is in some doubt; see the notes after the results.", "values": {"filled_shells": {"Zr 4d": {"electrons_per_atom": 3.1, "centre_eV": -1.42, "lower_mark_eV": -3.7, "upper_mark_eV": -0.3}, "In 5s": {"electrons_per_atom": 1.1, "centre_eV": -6.25, "lower_mark_eV": -6.9, "upper_mark_eV": -4.2}, "In 5p": {"electrons_per_atom": 2.6, "centre_eV": -2.23, "lower_mark_eV": -3.8, "upper_mark_eV": -0.9}, "Bi 6s": {"electrons_per_atom": 1.6, "centre_eV": -11.91, "lower_mark_eV": -12.0, "upper_mark_eV": -10.2}, "Bi 6p": {"electrons_per_atom": 3.6, "centre_eV": -3.78, "lower_mark_eV": -4.6, "upper_mark_eV": -1.7}}, "states_at_the_fermi_level_per_eV_per_atom": 0.95, "mean_states_per_eV_per_atom_in_ranges_from_the_fermi_level": {"−1.5 to 0 eV": 1.1, "−0.3 to 0 eV": 0.91, "0 to 0.3 eV": 1.21, "0 to 1.5 eV": 0.87}, "shares_at_the_fermi_level_percent": {"Zr 4d": 83, "In 5p": 6, "Bi 6p": 2, "In 5s": 1, "the rest": 8}, "states_at_the_fermi_level_per_eV_per_atom_of_its_element": {"Zr 4d": 1.05, "In 5s": 0.032, "In 5p": 0.29, "Bi 6s": 0.029, "Bi 6p": 0.26}}, "structure": {"cell": {"a": 5.653, "b": 5.656, "c": 11.337}, "sites": [["Zr", "2m", 0, 0.2502, 0], ["Zr", "2n", 0, 0.2451, 0.5], ["Zr", "2s", 0.5, 0, 0.1231], ["Zr", "2s", 0.5, 0, 0.3712], ["Zr", "4x", 0.2482, 0.5, 0.2483], ["In", "1f", 0.5, 0.5, 0], ["In", "2q", 0, 0, 0.2506], ["Bi", "1h", 0.5, 0.5, 0.5]], "relaxed_in": "r²SCAN", "starting_structure": "a calculated one from the Alexandria database"}, "ground_state": {"method": "r²SCAN", "program": "our DFT code", "energy_above_hull_meV_per_atom": 25, "magnetic_order": "ferromagnetic"}, "notes_on_the_results": {"notes": ["Within 1.5 eV of the Fermi level the density of states, per eV and atom and averaged over about 0.1 eV, is highest (1.54) at +0.50 eV. It stays above half of that from −2.03 to +0.78 eV, which reaches beyond those 1.5 eV. Within 1.5 eV of the Fermi level it is lowest (0.30) at +1.10 eV.", "The remaining notes are on the crystal's structure and ground state.", "DFT often gives a metal weak moments that the real one lacks, so this one's may not be real."]}, "run_times": {"this_property": ["Our DFT code, r²SCAN single point with density of states (16 atoms, 147 k-points, 864-point k-mesh for the density of states, spin-polarised): 4.2 min on 16 vCPUs (Intel Xeon)."]}}